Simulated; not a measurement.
{"formula": "Ca2Zn6Sn3", "space_group": "P-62m", "property": "orbital make-up of the electronic states", "method": {"name": "r²SCAN, with Löwdin's projections of the states", "program": "our DFT code", "known_error": "In our tests on 61 crystals, our DFT code and VASP agreed within 0.05 eV on a centre and 1 point on a share nine times in ten, but another choice of orbitals often changes a share by 10 to 60% of itself, and typically moves a centre by 0.1 eV, or by 0.3 for an early metal's d and 0.7 for a metal's p."}, "notes": ["Our DFT code projects the states on free atoms' orbitals, made orthogonal by Löwdin's method, and our own script averages over energy, so counts and shares are approximate.", "A shell's centre is the mean energy of the middle 80% of its filled states, over all its element's atoms, and its marks are the means around their 10% and 90% points. Its count includes its share of the bonds, so a formally empty shell has one too.", "In our tests against measurement (in arXiv:1505.05245 and arXiv:2007.11150), r²SCAN put the d states of Zn and Cd 1.6 to 3.2 eV too high.", "Energies are from the Fermi level, and states are counted down to −17 eV. A shell may have gaps between its marks, so its centre is a mean and needn't be a level. Weight in a distant band can pull a mark far out, and the centre too.", "Densities of states are of both spins, and are converged to about 5%, except beside narrow peaks and in dips. Those at the Fermi level are averaged over about 0.1 eV, so beside a steep edge they take in its tail.", "The empty d shell of Ca is projected on for the shares, and not for the counts.", "The d shell of Ca is wide enough to take in part of the neighbours' states, so its weight at the Fermi level can be too high.", "These states are calculated without spin–orbit coupling, which would split Sn 5p.", "The remaining notes are on the crystal's structure and ground state.", "r²SCAN puts grey tin, the reference for Sn, about 0.1 eV per atom too far below white tin, the metal (against the real difference in Mehl et al., arXiv:2010.07168). So a metal's formation energy can be about 0.1 eV too high for each Sn atom, as our fit to measured intermetallics also finds, with a wide scatter. That changes its energy above the hull only where elemental Sn is a competing phase."], "caution": "Some of these results are doubtful; see the notes after them.", "values": {"filled_shells": {"Zn 3d": {"electrons_per_atom": 10.0, "centre_eV": -7.66, "lower_mark_eV": -8.0, "upper_mark_eV": -7.2}, "Sn 5s": {"electrons_per_atom": 1.7, "centre_eV": -7.85, "lower_mark_eV": -9.7, "upper_mark_eV": -3.4}, "Sn 5p": {"electrons_per_atom": 4.1, "centre_eV": -2.77, "lower_mark_eV": -6.0, "upper_mark_eV": -0.8}}, "states_at_the_fermi_level_per_eV_per_atom": 0.21, "mean_states_per_eV_per_atom_in_ranges_from_the_fermi_level": {"−1.5 to 0 eV": 0.35, "−0.3 to 0 eV": 0.23, "0 to 0.3 eV": 0.2, "0 to 1.5 eV": 0.24}, "shares_at_the_fermi_level_percent": {"Ca 3d": 29, "Sn 5p": 28, "Zn 3d": 1, "Sn 5s": 1, "the rest": 41}, "states_at_the_fermi_level_per_eV_per_atom_of_its_element": {"Ca 3d": 0.34, "Zn 3d": 0.006, "Sn 5s": 0.009, "Sn 5p": 0.22}}, "structure": {"cell": {"a": 7.943, "c": 4.358}, "sites": [["Ca", "2c", "1/3", "2/3", 0], ["Zn", "3f", 0.1807, 0, 0], ["Zn", "3g", 0.7119, 0, 0.5], ["Sn", "3g", 0.3736, 0, 0.5]], "relaxed_in": "r²SCAN", "starting_structure": "a calculated one from the Open Quantum Materials Database"}, "ground_state": {"method": "r²SCAN", "program": "our DFT code", "energy_above_hull_meV_per_atom": 70, "magnetic_order": "none"}, "notes_on_the_results": {"notes": ["Within 1.5 eV of the Fermi level the density of states, per eV and atom and averaged over about 0.1 eV, is highest (0.54) at the upper end of that range. Within 1.5 eV of the Fermi level it is lowest (0.16) at +0.50 eV.", "The rest of the states lies in shells that aren't named, such as most elements' outer s, or in no orbital, as between the atoms. At the Fermi level it is so large that the named shells are a poor description. Most metals' empty p shells aren't projected on, so their neighbours' counts and shares take in part of that weight."]}, "run_times": {"this_property": ["Our DFT code, r²SCAN single point with density of states, 2 runs (11 atoms, 200 k-points, 1,500-point k-mesh for the density of states): 30 to 31 s each on 16 vCPUs (AMD EPYC).", "Of these, the runs added for the analysis of the shells (methods run: r²SCAN) used 8.0 vCPU-minutes.", "Of these, the runs added for the analysis of the Fermi level (methods run: r²SCAN) used 8.3 vCPU-minutes.", "A calculation may also rest on runs that weren't added for it."]}}